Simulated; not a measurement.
{"formula": "RbAg2AsCl8", "space_group": "P-1", "property": "relaxed structure and formation energy", "method": {"name": "r²SCAN+rVV10", "program": "dft"}, "notes": ["A learned potential took the relaxation's first steps, and DFT finished it. No distortion of lower symmetry was looked for, except any that an order of spins or orbitals brings, so the crystal may be unstable against one.", "The hull is built from a list of measured and predicted phases of these elements, in the same method. Most of those were relaxed by a learned potential and then loosely by DFT, which in a few left the potential's cell as it was.", "In our tests the cohesive energies of 22 transition metals missed by 0.4 eV per atom on average, and a compound carries its elements' errors in proportion.", "A label such as Cl1 counts that element's sites, in the structure's order.", "The formation energy is relative to bcc Rb, fcc Ag, grey As and Cl₂ molecules.", "Our list of phases has no other structure of this formula, so none was compared.", "r²SCAN+rVV10 puts Cu's and Ag's filled d levels too high, so such a compound's gap is typically 1 to 2 eV too narrow, and can close."], "caution": "Some of these results are doubtful; see the notes after them.", "values": {"formation_energy_eV_per_atom": -0.919, "energy_above_hull_meV_per_atom": 96, "cohesive_energy_eV_per_atom": 2.65, "band_gap_eV": 0.0, "states_at_fermi_level_per_eV_per_atom": 0.13, "unenhanced_sommerfeld_coefficient_mJ_per_K2_per_mol_of_atoms": 0.31, "density_g_per_cm3": 3.6, "volume_Å3_per_atom": 25.38, "magnetic_order": "none", "dimensions_of_bonding": 3, "is_polar": false, "nearest_neighbours_Å": {"As–Cl": 2.39, "Ag–Cl": 2.42, "Rb–Cl": 3.26}, "neighbours": {"Rb": "12 Cl (6 at 3.26 to 3.34 and 6 at 3.75 to 3.91 Å)", "Ag": "5 Cl (4 at 2.42 to 2.56 and 1 at 3.02 Å) [distorted AgCl₅ square pyramid]", "As": "6 Cl (2 at 2.39, 2 at 2.41 and 2 at 2.43 Å) [AsCl₆ octahedron, angles 87 to 93°]", "Cl1": "1 As at 2.39 Å, 1 Ag at 2.55 Å (As–Cl–Ag 165°) and 1 Rb at 3.29 Å", "Cl2": "2 Ag at 2.42 and 2.56 Å (98° apart) and 2 Rb at 3.34 and 3.91 Å", "Cl3": "1 As at 2.43 Å, 1 Ag at 2.47 Å (As–Cl–Ag 101°) and 1 Rb at 3.75 Å", "Cl4": "1 As at 2.41 Å, 1 Ag at 3.02 Å and 2 Rb at 3.26 and 3.83 Å"}, "shortest_distances_of_other_pairs_Å": {"Ag–Ag": 3.77, "Rb–Ag": 3.95, "Rb–As": 4.18}, "lowest_mixture_of_other_formulas": [{"formula": "RbAgCl3", "space_group": "Pm-3m", "share_of_atoms": 0.417, "formation_energy_eV_per_atom": -1.366, "structure_is_from": "the Materials Project"}, {"formula": "AsCl3", "space_group": "P2_12_12_1", "share_of_atoms": 0.333, "formation_energy_eV_per_atom": -0.905, "structure_is_from": "the Materials Project"}, {"formula": "Ag3Cl5", "space_group": "C2/m", "share_of_atoms": 0.222, "formation_energy_eV_per_atom": -0.621, "structure_is_by_analogy": true}, {"formula": "Cl2", "space_group": "Cmce", "share_of_atoms": 0.028, "formation_energy_eV_per_atom": -0.207, "structure_is_from": "the Materials Project"}], "energy_above_that_mixture_meV_per_atom": 96}, "structure": {"cell": {"a": 6.221, "b": 8.135, "c": 6.548, "alpha": 95.71, "beta": 97.46, "gamma": 110.28}, "sites": [["Rb", "1a", 0, 0, 0], ["Ag", "2i", 0.2979, 0.7673, 0.386], ["As", "1e", 0.5, 0.5, 0], ["Cl", "2i", 0.1327, 0.3566, 0.7742], ["Cl", "2i", 0.2681, 0.051, 0.4914], ["Cl", "2i", 0.2916, 0.4637, 0.2919], ["Cl", "2i", 0.4446, 0.7754, -0.0367]], "relaxed_in": "r²SCAN+rVV10", "before_relaxation": {"source": "a calculated one from the Alexandria database", "space_group": "P-1", "cell": {"a": 6.261, "b": 8.175, "c": 8.517, "alpha": 103.64, "beta": 104.42, "gamma": 104.38}, "sites": [["Rb", "1a", 0, 0, 0], ["Ag", "2i", 0.3311, 0.7775, 0.3498], ["As", "1e", 0.5, 0.5, 0], ["Cl", "2i", 0.0965, 0.3621, 0.8301], ["Cl", "2i", 0.2634, 0.0634, 0.4233], ["Cl", "2i", 0.3951, 0.4878, 0.2617], ["Cl", "2i", 0.4609, 0.7918, 0.0276]]}}, "notes_on_the_results": {"notes": ["The states at the Fermi level are averaged over about 0.1 eV. Its bands overlap so little that this average may be what gives it most of them, so they and the Sommerfeld coefficient are only rough.", "The crystal's relaxation moved far from the starting structure.", "Through its 5 Cl, Ag shares edges with 1 Ag and 1 As, and a corner with 1 As. Through its 6 Cl, As shares edges with 2 Ag, and corners with 2 Ag. That count leaves out Rb.", "No lower state came from starting with parallel or opposed spins.", "Any gap is under 0.05 eV, as the valence and conduction bands touch or nearly do. They are at most 0.01 eV apart."], "on_the_method": {"known_error": "On compounds with a large volume per atom in our tests, it missed measured formation enthalpies by 0.06 eV per atom and volumes by 1.7% on average. Its competing phases and elements may have used any of our builds. Put on one zero, their energies agreed within 0.13 meV per atom in nine of ten, but about one magnetic run in fifty ended in another state."}}, "run_times": {"relaxation_and_ground_state": ["The learned potential PET-MAD, first guess at the structure, which DFT may not use (12 atoms): 17 s on 4 vCPUs (AMD EPYC).", "r²SCAN+rVV10 single point, 19 runs: from 4 s (12 atoms, 36 k-points, spin-polarised) to 29 s (24 atoms, 36 k-points, spin-polarised, light settings) on 16 vCPUs, summing to 4.7 min.", "r²SCAN+rVV10 relaxation, 2 runs (12 atoms): 9 s (72 k-points, 2 steps) and 31 s (60 k-points, 12 steps) on 16 vCPUs (Intel Xeon).", "r²SCAN+rVV10 single point with band energies, 3 runs (12 atoms, 144 k-points): from 12 s (bands at 429 k-points) to 22 s (bands at 60 k-points) on 16 vCPUs, summing to 47 s.", "Together these used 1.7 vCPU-hours."]}}